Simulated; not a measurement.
{"formula": "TmOsB4", "space_group": "Pbam", "property": "surface energy and work function", "of": {"face": "(1 0 0)", "termination": "B, with B at 0.81 Å beneath it as cut"}, "method": {"name": "r²SCAN on a slab", "program": "our DFT code", "known_error": "In our r²SCAN tests, work functions were 0.2 eV too low on average and up to 0.7 (37 faces of 16 crystals), and five elements' mean surface energies within 21% of measurement; compounds' are untested."}, "notes": ["The surface stress is rough: in our test on one face of a metal, it went from 0.8 to 1.9 N/m with the mesh and the thickness.", "The cut isn't flat, but goes round some atoms.", "The cut breaks 29.7 Tm–B (2.70 to 2.75 Å), 14.8 B–B (1.72 to 1.77 Å), 9.9 Os–B (2.38 Å), 9.9 Tm–Os (2.95 to 3.10 Å) and 2.5 Os–Os (2.73 Å) bonds per nm², for the two new faces together.", "The slab is bare and stoichiometric. A learned potential (PET-OMat) chose its cut and starting positions, from which r²SCAN relaxed it. A reconstruction may have been missed, and no other thickness was tried.", "The values leave out spin–orbit coupling.", "The remaining notes are on the crystal's structure and ground state.", "Tm is calculated as trivalent, with its 4f electrons held in the core, so their moment and levels are left out. Its PAW file is pslibrary's, regenerated with an added f projector that was set by agreement with VASP.", "The ground state's values with spin–orbit coupling are our DFT code's without it, plus the changes that VASP finds in r²SCAN, since our DFT code can't add it with our PAW files that hold 4f electrons in the core."], "structure": {"cell": {"a": 5.911, "b": 11.434, "c": 3.539}, "sites": [["Tm", "4g", 0.1286, 0.1501, 0], ["Os", "4g", 0.142, 0.4061, 0], ["B", "4h", 0.0242, 0.692, 0.5], ["B", "4h", 0.1129, 0.5472, 0.5], ["B", "4h", 0.1357, 0.9703, 0.5], ["B", "4h", 0.2091, 0.814, 0.5]], "relaxed_in": "r²SCAN", "starting_structure": "a calculated one from the Materials Project", "slab": {"atoms": 48, "thickness_A": 11.8, "surface_cell": {"a": 3.54, "b": 11.43, "gamma": 90.0}}}, "values": {"surface_energy_J_per_m2": 3.25, "work_function_eV": 4.78, "tensile_surface_stress_averaged_over_directions_N_per_m": 0.1, "outer_atoms_move_out_from_slab_middle_A": {"B": -0.2}}, "ground_state": {"method": "r²SCAN", "program": "our DFT code", "energy_above_hull_meV_per_atom": 0, "magnetic_order_without_4f_moments": "none"}, "notes_on_the_results": {"notes": ["Relaxing forms new B–B bonds of 1.79 Å in place of severed ones.", "Another cut of this face gives 3.09 J/m²."]}, "run_times": {"this_property": ["The learned potential PET-OMat, first guess at the structure, which DFT may not use (24 atoms): 9 s on 4 vCPUs (AMD EPYC).", "The learned potential PET-OMat, screening and relaxations of candidate slabs, 4 runs: from 62 s (at most 112 atoms, 1 face) to 4.4 min (at most 112 atoms, 12 faces) on 16 vCPUs (AMD EPYC), summing to 10 min.", "Our DFT code, r²SCAN relaxation in a fixed cell, 4 runs (cell with vacuum): from 39 s (24 atoms, 77 k-points, 6 steps) to 3.8 min (120 atoms, 14 k-points, 7 steps) on 16 vCPUs (Intel Xeon), summing to 8.5 min.", "Our DFT code, r²SCAN single point, 7 runs: from 19 s (24 atoms, 960 k-points) to 83 s (120 atoms, 30 k-points, cell with vacuum) on 16 vCPUs, summing to 6.3 min.", "Together these used 6.7 vCPU-hours.", "These runs were for 4 cuts of its faces together."]}}